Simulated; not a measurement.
{"formula": "RbMn2PuBr8", "space_group": "P-3", "property": "Bader charges", "method": {"name": "r²SCAN+U (U = 1.7 eV on Mn and 1 eV on Pu), with Bader's analysis of the density", "program": "our DFT code", "known_error": "In our tests on over 100 crystals, our DFT code's and VASP's mean charges of an element differed by 0.01 e in the median, and by about 0.3 e at most, in perchlorates, where our DFT code's match a calculation with all the electrons."}, "notes": ["A Bader charge is not an oxidation state: in a salt it's usually smaller, and in an alloy it also counts how the atoms share the space.", "Our own script averages the atoms' charges, and gives any maximum of the density on a bond between two like atoms of a non-metal or metalloid to those atoms.", "The values leave out spin–orbit coupling.", "The remaining notes are on the crystal's structure and ground state.", "In our tests on five chlorides and bromides, the gap in r²SCAN with a U was up to 1.5 eV too narrow.", "r²SCAN+U can choose the wrong magnetic order, or give one to a crystal that really has none."], "caution": "The crystal's structure or ground state is in some doubt; see the notes after the results.", "values": {"mean_charges_e": {"Rb": 0.9, "Mn": 1.31, "Pu": 1.96, "Br": -0.69}, "mean_basin_volumes_Å3": {"Rb": 34.2, "Mn": 15.2, "Pu": 21.7, "Br": 41.8}}, "structure": {"cell": {"a": 6.924, "c": 10.202}, "sites": [["Rb", "1a", 0, 0, 0], ["Mn", "2d", "1/3", "2/3", 0.2414], ["Pu", "1b", 0, 0, 0.5], ["Br", "2d", "1/3", "2/3", 0.0033], ["Br", "6g", 0.0147, 0.3355, 0.6746]], "relaxed_in": "r²SCAN+U (U = 1.7 eV on Mn and 1 eV on Pu)", "starting_structure": "a calculated one from the Alexandria database"}, "ground_state": {"method": "r²SCAN+U", "program": "our DFT code", "energy_above_hull_meV_per_atom": 75, "magnetic_order": "ferromagnetic", "kind_of_order_is_decided_in_this_method": false}, "notes_on_the_results": {"notes": ["The remaining notes are on the crystal's structure and ground state.", "The ground state's moments on plutonium are the spins alone, without the orbital moments that spin–orbit coupling brings. The real moments on plutonium, and their order, may be quite different, or they may vanish.", "The magnetic order is undecided, since the lowest states are too close to rank with confidence.", "The gap depends on the order: in r²SCAN+U and on the same k-points, another state, with opposed spins and no net moment, has a gap that is 0.07 eV wider.", "An order of the f orbitals strains the crystal by up to 0.4% and shifts atoms by up to 0.02 Å, which is averaged out in the structure that is given."]}, "run_times": {"this_property": ["Our DFT code, r²SCAN+U single point with Bader charges (12 atoms, 120 k-points, spin-polarised): 2.0 min on 16 vCPUs (Intel Xeon)."]}}